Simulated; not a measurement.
{"formula": "Fe3Zn4", "space_group": "P6_3/m", "property": "plasma frequency and Fermi velocity", "method": {"name": "r²SCAN", "program": "The DFT code and BoltzTraP2 26.3.1", "known_error": "In our tests on 28 metals, its plasma frequencies missed the measured ones by 13% in the median and were mostly too high, most of all in the magnets Fe and FeSn, at 1.7 and 2.6 times the measured."}, "notes": ["BoltzTraP2 interpolated the bands from 3184 irreducible k-points. The sums over the Fermi surface are at 300 K, without spin–orbit coupling, averaged over magnetic domains. The plasma frequency is Drude's, unscreened. All electrons are taken to have one mean free path λ, which isn't calculated. Correlations that make electrons heavier are left out.", "These are the figures of the magnetic order that is given, and can change much with that order.", "The remaining notes are on the crystal's structure and ground state.", "r²SCAN puts the magnetic metals Cr, Fe and Co too low in energy beside many of their compounds, so one that has been made can seem unstable, most of all where that element is among its competing phases.", "r²SCAN can give a metal moments that are too large, or that the real one lacks, and can choose the wrong order."], "caution": "The crystal's structure or ground state is in some doubt; see the notes after the results.", "values": {"plasma_frequency_eV": 3.19, "rms_fermi_velocity_1e5_m_per_s": 3.55, "resistivity_times_mean_free_path_1e-16_ohm_m2": 18.5, "lowest_plasma_frequency_eV": 2.03, "highest_plasma_frequency_eV": 4.72, "resistivity_times_mean_free_path_along_best_axis_1e-16_ohm_m2": 8.62, "resistivity_times_mean_free_path_along_worst_axis_1e-16_ohm_m2": 43.0}, "structure": {"cell": {"a": 7.005, "c": 4.269}, "sites": [["Fe", "6h", 0.0428, 0.2199, 0.25], ["Zn", "2c", "1/3", "2/3", 0.25], ["Zn", "6h", 0.4707, 0.3814, 0.25]], "relaxed_in": "r²SCAN", "starting_structure": "a calculated one from the Open Quantum Materials Database"}, "ground_state": {"method": "r²SCAN", "program": "dft", "energy_above_hull_meV_per_atom": 43, "magnetic_order": "antiferromagnetic"}, "notes_on_the_results": {"notes": ["The plasma frequency is 2.03 eV in the ab plane and 4.72 along c, with a root mean square of 3.19. On their own k-mesh, these sums have 0.40 states per eV and atom at the Fermi level.", "The resistivity times λ is 43.0 × 10⁻¹⁶ Ω m² in the ab plane and 8.62 along c, with a harmonic mean of 18.5.", "The remaining notes are on the crystal's structure and ground state.", "Another structure of this formula, one from OQMD in space group P6_3/m too but with its atoms arranged differently, lies 10 meV per atom below the crystal.", "In its magnetic order, a distortion strains the crystal by up to 1.1% and shifts atoms by up to 0.08 Å, which is averaged out in the structure that is given."]}, "run_times": {"this_property": ["r²SCAN single point with band energies, 22 runs (28 atoms, 288 k-points, spin-polarised): from 91 s (bands at 294 k-points) to 5.9 min (bands at 318 k-points) on 16 vCPUs, summing to 87 min.", "BoltzTraP2, band interpolation and Boltzmann transport, 4 runs (28 atoms): from 4 s (28 bands, 64 irreducible k-points) to 10 s (30 bands, 1,176 irreducible k-points) on 4 vCPUs (AMD EPYC), summing to 23 s.", "BoltzTraP2, band interpolation and Boltzmann transport (28 atoms, 30 bands, 3,184 irreducible k-points): 33 s on 32 vCPUs (AMD EPYC).", "Together these used 24 vCPU-hours."]}}